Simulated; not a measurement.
{"formula": "C5H3CuIN3S", "space_group": "P2_1/c", "property": "band gap", "method": {"name": "HSE06, without phonons or spin–orbit coupling, but for the values that name the coupling", "program": "dft", "known_error": "In our tests on 80 compounds of Cu or Ag, HSE06 missed the measured gap by 0.35 eV on average, and was usually too narrow."}, "notes": ["The change that spin–orbit coupling makes to the gap is from HSE06 made self-consistent with it.", "Coordinates of k are in the reciprocal axes of the conventional cell."], "structure": {"cell": {"a": 10.358, "b": 7.543, "c": 10.98, "beta": 106.46}, "sites": [["Cu", "4e", 0.0496, 0.1494, 0.0635], ["C", "4e", 0.0647, 0.7057, 0.7293], ["C", "4e", 0.2114, 0.0744, 0.4919], ["C", "4e", 0.2622, 0.1457, 0.9392], ["C", "4e", 0.3018, 0.0051, 0.4326], ["C", "4e", 0.3529, 0.2187, 0.881], ["N", "4e", 0.0148, 0.7537, 0.8068], ["N", "4e", 0.1922, 0.2501, 0.4959], ["N", "4e", 0.3734, 0.1087, 0.3775], ["H", "4e", 0.1548, 0.5106, 0.0375], ["H", "4e", 0.2454, 0.004, 0.9397], ["H", "4e", 0.3181, 0.6369, 0.9301], ["S", "4e", 0.1359, 0.6405, 0.6211], ["I", "4e", 0.4632, 0.0516, 0.7941]], "relaxed_in": "r²SCAN+rVV10", "starting_structure": "a measured one from the Crystallography Open Database"}, "values": {"band_gap_eV": 2.4, "gap_type": "indirect", "valence_top_at": "Γ", "conduction_bottom_at": "zone-boundary point k = (0.5, 0, −0.5)", "least_direct_gap_eV": 2.44, "least_direct_gap_at": "zone-boundary point k = (0.5, 0, 0)", "band_gap_with_spin_orbit_eV": 2.39, "least_direct_gap_with_spin_orbit_eV": 2.43}, "ground_state": {"method": "r²SCAN+rVV10", "program": "dft", "energy_above_hull_meV_per_atom": 345, "band_gap_eV": 1.34, "band_gap_with_spin_orbit_eV": 1.33, "magnetic_order": "none"}, "notes_on_the_results": {"notes": ["The remaining notes are on the crystal's structure and ground state.", "Its volume ends 6% smaller than in the measured structure from which it began. The calculation leaves out thermal and zero-point expansion."]}, "run_times": {"this_property": ["HSE06 single point with band energies, 2 runs (56 atoms): 28 s (9 k-points, bands at 2 k-points) and 44 s (12 k-points, bands at 6 k-points) on 32 vCPUs (AMD EPYC).", "HSE06+SOC single point with band energies (56 atoms, 9 k-points, bands at 2 k-points): 3.9 min on 32 vCPUs (AMD EPYC).", "Together these used 2.7 vCPU-hours."]}}